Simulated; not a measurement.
{"formula": "V4MoMn", "space_group": "P4/mmm", "property": "relaxed structure and formation energy", "method": {"name": "r²SCAN", "program": "dft", "known_error": "On magnetic metals in our tests, it missed measured formation enthalpies by 0.08 eV per atom and volumes by 2% on average. Its competing phases and elements may have used one too. Put on one zero, their energies agreed within 0.13 meV per atom in nine of ten, but about one magnetic run in fifty ended in another state."}, "notes": ["A learned potential took the relaxation's first steps, and DFT finished it. No distortion of lower symmetry was looked for, except any that an order of spins or orbitals brings, so the crystal may be unstable against one.", "The hull is built from a list of measured and predicted phases of these elements, in the same method. Most of those were relaxed by a learned potential and then loosely by DFT, which in a few left the potential's cell as it was.", "In our tests the cohesive energies of 22 transition metals missed by 0.4 eV per atom on average, and a compound carries its elements' errors in proportion.", "The states at the Fermi level are averaged over about 0.1 eV.", "A label such as V1 counts that element's sites, in the structure's order.", "The formation energy is relative to bcc V, bcc Mo and antiferromagnetic δ-Mn (lower in r²SCAN than its usual form).", "Our list of phases has no other structure of this formula, so none was compared.", "r²SCAN can give a metal moments that are too large, or that the real one lacks, and can choose the wrong order."], "structure": {"cell": {"a": 2.986, "c": 9.028}, "sites": [["V", "2g", 0, 0, 0.3391], ["V", "2h", 0.5, 0.5, 0.1701], ["Mo", "1a", 0, 0, 0], ["Mn", "1d", 0.5, 0.5, 0.5]], "relaxed_in": "r²SCAN", "before_relaxation": {"source": "a calculated one from the Open Quantum Materials Database", "space_group": "P4/mmm", "cell": {"a": 2.958, "c": 8.958}, "sites": [["V", "2g", 0, 0, 0.3434], ["V", "2h", 0.5, 0.5, 0.1739], ["Mo", "1a", 0, 0, 0], ["Mn", "1d", 0.5, 0.5, 0.5]]}}, "values": {"formation_energy_eV_per_atom": -0.103, "energy_above_hull_meV_per_atom": 28, "cohesive_energy_eV_per_atom": 4.69, "band_gap_eV": 0.0, "states_at_fermi_level_per_eV_per_atom": 0.91, "unenhanced_sommerfeld_coefficient_mJ_per_K2_per_mol_of_atoms": 2.14, "density_g_per_cm3": 7.32, "volume_Å3_per_atom": 13.41, "magnetic_order": "antiferromagnetic", "kind_of_order_is_decided_in_this_method": true, "net_moment_μB_per_formula_unit": 0.0, "dimensions_of_bonding": 3, "is_polar": false, "nearest_neighbours_Å": {"V–Mn": 2.56, "V–V": 2.6, "V–Mo": 2.61}, "neighbours": {"V1": "4 Mn at 2.56 Å, 9 V (4 at 2.60, 1 at 2.90 and 4 at 2.99 Å) and 1 Mo at 3.06 Å", "V2": "9 V (4 at 2.60, 4 at 2.99 and 1 at 3.07 Å), 4 Mo at 2.61 Å and 1 Mn at 2.98 Å", "Mo": "10 V (8 at 2.61 and 2 at 3.06 Å) and 4 Mo at 2.99 Å", "Mn": "10 V (8 at 2.56 and 2 at 2.98 Å) and 4 Mn at 2.99 Å"}, "lowest_mixture_of_other_formulas": [{"formula": "V3Mo2", "space_group": "R-3m", "share_of_atoms": 0.367, "formation_energy_eV_per_atom": -0.121, "structure_is_by_analogy": true}, {"formula": "VMn", "space_group": "Pm-3m", "share_of_atoms": 0.333, "formation_energy_eV_per_atom": -0.224, "structure_is_from": "the Materials Project"}, {"formula": "V14Mo", "space_group": "P-1", "share_of_atoms": 0.3, "formation_energy_eV_per_atom": -0.04, "structure_is_from": "our own calculations"}], "energy_above_that_mixture_meV_per_atom": 28}, "notes_on_the_results": {"notes": ["The relaxed crystal is itself among the listed phases, one from OQMD."]}, "run_times": {"relaxation_and_ground_state": ["The learned potential PET-OMat, first guess at the structure, which DFT may not use (6 atoms): 9 s on 4 vCPUs (AMD EPYC).", "r²SCAN single point, 15 runs (spin-polarised): from 10 s (6 atoms, 128 k-points) to 4.5 min (12 atoms, 300 k-points, light settings) on 4 vCPUs, summing to 16 min.", "r²SCAN single point, 13 runs (spin-polarised, light settings): from 9 s (6 atoms, 588 k-points) to 89 s (12 atoms, 400 k-points) on 16 vCPUs, summing to 11 min.", "r²SCAN single point, 2 runs (12 atoms, spin-polarised, light settings): 7 s (392 k-points) and 23 s (400 k-points) on one H100 GPU.", "r²SCAN relaxation (6 atoms, 486 k-points, spin-polarised, 9 steps): 17 s on 16 vCPUs (AMD EPYC).", "r²SCAN relaxation, 3 runs: from 9 s (6 atoms, 486 k-points, 7 steps) to 3.0 min (12 atoms, 576 k-points, spin-polarised, 6 steps) on 4 vCPUs (Intel Xeon), summing to 3.4 min.", "r²SCAN single point, 13 runs: from 4 s (6 atoms, 588 k-points, light settings) to 31 s (12 atoms, 576 k-points, spin-polarised) on 4 vCPUs, summing to 2.9 min.", "r²SCAN single point (6 atoms, 1,152 k-points, spin-polarised): 11 s on 16 vCPUs (AMD EPYC).", "r²SCAN relaxation, with its SCF unconverged (12 atoms, 196 k-points, spin-polarised, 1 step): 19 s on one H100 GPU.", "r²SCAN relaxation (12 atoms, 196 k-points, spin-polarised, 10 steps): 2.8 min on one H100 GPU.", "r²SCAN single point with band energies (12 atoms, 576 k-points, bands at 155 k-points, spin-polarised): 80 s on 4 vCPUs (Intel Xeon 6975P-C).", "Together these used 4.6 vCPU-hours and 3.7 min of an H100."]}}